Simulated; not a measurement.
{"formula": "NaLaScSbO6", "space_group": "Pc", "property": "relaxed structure and formation energy", "method": {"name": "r²SCAN", "program": "dft", "known_error": "On oxides and halides in our tests, it missed measured formation enthalpies by 0.07 eV per atom and volumes by 1% on average. Its competing phases and elements may have used any of our builds. Put on one zero, their energies agreed within 0.13 meV per atom in nine of ten, but about one magnetic run in fifty ended in another state."}, "notes": ["The values with spin–orbit coupling rest on a further run, with no atom moved. All the others leave it out.", "The hull is built from a list of measured and predicted phases of these elements, in the same method. Most of those were relaxed by a learned potential and then loosely by DFT, which in a few left the potential's cell as it was.", "In our tests the cohesive energies of 22 transition metals missed by 0.4 eV per atom on average, and a compound carries its elements' errors in proportion.", "A label such as O1 counts that element's sites, in the structure's order.", "Our list of phases has no other structure of this formula, so none was compared.", "The relaxed crystal is itself among the listed phases, one from the Materials Project.", "The gap in r²SCAN is typically 20 to 30% too narrow, by our tests."], "structure": {"cell": {"a": 5.594, "b": 5.661, "c": 9.722, "beta": 125.08}, "sites": [["Na", "2a", 0, 0.2245, 0], ["La", "2a", 0.4852, 0.2877, 0.4992], ["Sc", "2a", 0.742, 0.2444, 0.2477], ["Sb", "2a", 0.2441, 0.2464, 0.7493], ["O", "2a", 0.0064, 0.4597, 0.7879], ["O", "2a", 0.0861, 0.0352, 0.2911], ["O", "2a", 0.4125, 0.5256, 0.7076], ["O", "2a", 0.4842, 0.0461, 0.7063], ["O", "2a", 0.5624, 0.2697, 0.9919], ["O", "2a", 0.9193, 0.2316, 0.5061]], "relaxed_in": "r²SCAN", "before_relaxation": {"source": "a calculated one from the Materials Project", "space_group": "Pc", "cell": {"a": 5.687, "b": 5.704, "c": 9.805, "beta": 125.28}, "sites": [["Na", "2a", 0, 0.2457, 0], ["La", "2a", 0.4786, 0.2603, 0.4996], ["Sc", "2a", 0.7399, 0.249, 0.2475], ["Sb", "2a", 0.2439, 0.2487, 0.7508], ["O", "2a", 0.0447, 0.4921, 0.7971], ["O", "2a", 0.0646, 0.0112, 0.2976], ["O", "2a", 0.4348, 0.4984, 0.7019], ["O", "2a", 0.4528, 0.0199, 0.7013], ["O", "2a", 0.5688, 0.2572, 0.9936], ["O", "2a", 0.9063, 0.2452, 0.5081]]}}, "values": {"formation_energy_eV_per_atom": -2.825, "energy_above_hull_meV_per_atom": 3, "cohesive_energy_eV_per_atom": 5.69, "band_gap_eV": 4.49, "gap_is_direct": false, "least_direct_gap_eV": 4.55, "density_g_per_cm3": 5.6, "volume_Å3_per_atom": 12.6, "magnetic_order": "none", "formation_energy_with_spin_orbit_eV_per_atom": -2.822, "band_gap_with_spin_orbit_eV": 4.48, "least_direct_gap_with_spin_orbit_eV": 4.56, "dimensions_of_bonding": 3, "is_polar": true, "nearest_neighbours_Å": {"Sb–O": 1.97, "Sc–O": 2.07, "La–O": 2.41, "Na–O": 2.42}, "neighbours": {"Na": "10 O at 2.42 to 3.20 Å [2 more O at 3.30 to 3.32 Å]", "La": "8 O at 2.41 to 2.83 Å [2 more O at 3.19 to 3.22 Å]", "Sc": "6 O at 2.07 to 2.12 Å [ScO₆ octahedron]", "Sb": "6 O at 1.97 to 2.00 Å [SbO₆ octahedron]", "O1 and O3": "1 Sb at 1.99 to 2.00 Å, 1 Sc at 2.10 to 2.12 Å (Sb–O–Sc 157°), 1 Na at 2.46 to 2.47 Å and 2 La at 2.65 to 2.83 Å", "O2 and O4": "1 Sb at 1.97 to 1.98 Å, 1 Sc at 2.07 to 2.09 Å (Sb–O–Sc 152 to 154°), 1 La at 2.43 to 2.44 Å and 2 Na at 2.73 to 2.83 Å", "O5": "1 Sb at 1.98 Å, 1 Sc at 2.08 Å (Sb–O–Sc 155°), 1 Na at 2.42 Å and 1 La at 2.55 Å", "O6": "1 Sb at 1.99 Å, 1 Sc at 2.11 Å (Sb–O–Sc 154°), 1 La at 2.41 Å and 2 Na at 2.63 and 3.12 Å"}, "shortest_distances_of_other_pairs_Å": {"La–Sb": 3.3, "La–Sc": 3.31, "Na–Sb": 3.32, "Na–Sc": 3.33, "Na–La": 3.88, "Sc–Sb": 3.94}, "lowest_mixture_of_other_formulas": [{"formula": "La2ScSbO7", "space_group": "Imma", "share_of_atoms": 0.55, "formation_energy_eV_per_atom": -3.189, "structure_is_by_analogy": true}, {"formula": "Na4ScSbO6", "space_group": "C2", "share_of_atoms": 0.2, "formation_energy_eV_per_atom": -2.273, "structure_is_by_analogy": true}, {"formula": "NaSbO3", "space_group": "R-3", "share_of_atoms": 0.167, "formation_energy_eV_per_atom": -1.789, "structure_is_from": "the Materials Project"}, {"formula": "Sc2O3", "space_group": "Ia-3", "share_of_atoms": 0.083, "formation_energy_eV_per_atom": -3.857, "structure_is_from": "the Materials Project"}], "energy_above_that_mixture_meV_per_atom": 3}, "notes_on_the_results": {"notes": ["DFT reaches this structure both by itself and after a learned potential has taken the relaxation's first steps. No distortion of lower symmetry was looked for, except any that an order of spins or orbitals brings, so the crystal may be unstable against one.", "Through its 10 O, Na shares faces with 1 La, 2 Sc and 2 Sb, edges with 4 La, 2 Sc and 2 Sb, and corners with 8 Na and 1 La. Through its 8 O, La shares faces with 1 Na, 1 Sc and 1 Sb, edges with 4 Na, 2 Sc and 2 Sb, and corners with 1 Na, 4 La, 1 Sc and 1 Sb. Through its 6 O, Sc shares faces with 2 Na and 1 La, edges with 2 Na and 2 La, and corners with 1 La and 6 Sb. Through its 6 O, Sb shares faces with 2 Na and 1 La, edges with 2 Na and 2 La, and corners with 1 La and 6 Sc.", "The formation energy is relative to bcc Na, double hcp La, hcp Sc (ferromagnetic in r²SCAN, unlike the real metal; the moments lower that metal by about 40 meV per Sc atom), rhombohedral Sb and O₂ molecules.", "No moments survive from a start with parallel spins.", "The band gap is indirect, from the zone-boundary point k = (0.5, 0, 0) to Γ. The least direct gap lies at Γ. Here k is in the reciprocal axes of the conventional cell."]}, "run_times": {"relaxation_and_ground_state": ["The learned potential PET-MAD, first guess at the structure, which DFT may not use (20 atoms): 16 s on 4 vCPUs (Intel Xeon).", "r²SCAN single point, 4 runs (20 atoms): from 15 s (24 k-points) to 73 s (150 k-points) on 4 vCPUs (Intel Xeon), summing to 2.5 min.", "r²SCAN relaxation, 2 runs (20 atoms): 19 s (24 k-points, 6 steps) and 34 s (36 k-points, 5 steps) on 4 vCPUs (Intel Xeon 6975P-C).", "r²SCAN single point with band energies, 3 runs (20 atoms, 36 k-points): from 10 s (bands at 49 k-points) to 23 s (bands at 96 k-points) on 16 vCPUs, summing to 50 s.", "r²SCAN+SOC single point with band energies (20 atoms, 24 k-points, bands at 14 k-points): 35 s on 16 vCPUs (Intel Xeon).", "Together these used 37 vCPU-minutes."]}}